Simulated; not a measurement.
{"formula": "CuGa", "space_group": "Pnma", "property": "electric field gradients and quadrupole couplings", "method": {"name": "r²SCAN", "program": "dft", "known_error": "In our tests on 74 crystals, 83 quadrupole couplings of various elements lay typically 10% from the measured ones, and within 25% four times in five, though small ones can be far off."}, "notes": ["The gradients are for atoms at rest. Vzz is the tensor's principal value of largest size. A coupling is the size of eQVzz/h, for the isotope's tabulated quadrupole moment Q (Stone, IAEA, INDC(NDS)-0833, 2021)."], "caution": "Some of these results are doubtful; see the notes after them.", "structure": {"cell": {"a": 6.244, "b": 2.891, "c": 6.211}, "sites": [["Cu", "4c", 0.0082, 0.25, 0.1694], ["Ga", "4c", 0.1779, 0.25, 0.558]], "relaxed_in": "r²SCAN", "starting_structure": "a calculated one from the Open Quantum Materials Database"}, "values": {"sites": {"Cu": {"Vzz_1e21_V_per_m2": -2.04, "asymmetry": 0.8, "Vzz_axis": "at 50° to its shortest bond (to Ga)", "isotope": "63Cu", "quadrupole_coupling_size_MHz": 10.9, "highest_NQR_line_MHz": 5.98}, "Ga": {"Vzz_1e21_V_per_m2": -5.65, "asymmetry": 0.26, "isotope": "69Ga", "quadrupole_coupling_size_MHz": 23.3, "highest_NQR_line_MHz": 11.8}}}, "ground_state": {"method": "r²SCAN", "program": "dft", "energy_above_hull_meV_per_atom": 66, "magnetic_order": "none"}, "notes_on_the_results": {"notes": ["By Löwdin's projections, Cu's d orbitals hold 9.71 electrons, and dxy + dx²−y² − (dxz + dyz)/2 − dz² is +0.01, with z along the axis of Vzz. These counts move charge from anions to cations, so they compare only between sites with like neighbours, and to about 0.03 electron. A positive imbalance makes Vzz more positive, but uneven p orbitals, which aren't counted, often outweigh it.", "At Ga, a coarser mesh of k-points may change the gradient by up to a quarter, or by 0.04 × 10²¹ V/m² where it is small.", "The remaining notes are on the crystal's structure and ground state.", "The crystal's relaxation began in space group P2_1/m with 8 atoms in the primitive cell, and ended within 0.03 Å of the higher symmetry of space group Pnma.", "The crystal lies 66 meV per atom above another structure of this formula, one from our own calculations in space group C2/m."]}, "run_times": {"this_property": ["r²SCAN single point with electric field gradients, 2 runs (8 atoms): 32 s (1,540 k-points) and 53 s (3,528 k-points) on 16 vCPUs (Intel Xeon).", "r²SCAN single point (8 atoms, 768 k-points): 52 s on 16 vCPUs (Intel Xeon).", "Together these used 37 vCPU-minutes."]}}